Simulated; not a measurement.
{"formula": "Ba2InSbSe5", "space_group": "Cmc2_1", "property": "the gap and the moments in HISS, a hybrid with two range separations", "method": {"name": "a middle-range hybrid, starting from the crystal as relaxed in r²SCAN+rVV10", "program": "dft", "run_in": "HISS", "in_general": "HISS has exact exchange only at middle range (Lucero et al., 2012). Spin–orbit coupling and zero-point motion are left out. Allowing for those, in our tests it usually beat HSE06 in main-group semiconductors above 1.5 eV (tetrahedral ones mostly within 0.3), copper and silver halides, and wide-gap ionic crystals, though there it stays too narrow. Narrower gaps were too wide, and transition-metal oxides' by up to 3 eV. The DFT code gives the levels and the moments, and our own scripts find the band edges among them.", "caveats": ["The authors of HISS fitted its three parameters partly to the band gaps of a small set of solids, and this crystal may have been among them."]}, "notes": ["The DFT code calculated the crystal as relaxed in r²SCAN+rVV10, with no atom moved, in HISS, which has exact exchange only at middle range, on PBE: at most 36%, where two electrons are 0.8 Å apart, and none where they meet or are far apart."], "values": {"band_gap_by_HISS_in_eV": 1.72, "excess_of_the_least_direct_gap_over_the_band_gap_by_HISS_in_eV": 0.59}, "structure": {"cell": {"a": 4.304, "b": 19.022, "c": 13.157}, "sites": [["Ba", "4a", 0, 0.1134, 0], ["Ba", "4a", 0, 0.1297, 0.3788], ["In", "4a", 0, 0.4393, 0.2418], ["Sb", "4a", 0, 0.218, 0.6658], ["Se", "4a", 0, 0.0439, 0.6306], ["Se", "4a", 0, 0.2836, 0.0252], ["Se", "4a", 0, 0.3104, 0.3213], ["Se", "4a", 0, 0.3545, 0.687], ["Se", "4a", 0, 0.4963, 0.9121]], "relaxed_in": "r²SCAN+rVV10", "starting_structure": "a measured one from the Crystallography Open Database"}, "notes_on_the_results": {"notes": ["Band gap (HISS): 1.72 eV, indirect, from a point near k = (0.27, 0.95, 0.01) to Γ. The least direct gap is 2.32 eV, at Γ. r²SCAN+rVV10's own gap is 1.12 eV, and its least direct gap is 1.62 eV. Here k is in the reciprocal axes of the conventional cell."]}, "run_times": {"this_calculation": ["HISS single point with band energies (18 atoms, 40 k-points, bands at 5 k-points): 7.3 min on 32 vCPUs (AMD EPYC)."]}}